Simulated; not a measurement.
{"formula": "CeNiSb2", "space_group": "P2_1/m", "property": "magnetic moments under pressure", "method": {"name": "r²SCAN, from cells of slightly less and more volume with the shape and atoms relaxed, at 0 K", "program": "dft", "known_error": "In our tests of r²SCAN on three strongly magnetic metals, the net moment's fall with pressure was within 12% of the measured one in two of them, but three times too small in YFe₂, and in 29 crystals whose d ln m/d ln V was 1 or more, another meta-GGA found no magnetic order in half, and typically differed by a factor of two in the rest."}, "notes": ["The values leave out spin–orbit coupling.", "The remaining notes are on the crystal's structure and ground state.", "r²SCAN leaves the 4f electron of trivalent Ce at the Fermi level, which can make an insulator a metal. A partly filled 4f shell has several states in r²SCAN, and a calculation can end in one that is up to 0.1 eV per atom above the lowest.", "r²SCAN can give a metal moments that are too large, or that the real one lacks, and can choose the wrong order."], "caution": "Some of these results are doubtful; see the notes after them.", "structure": {"cell": {"a": 4.421, "b": 4.376, "c": 9.804, "beta": 91.01}, "sites": [["Ce", "2e", 0.2399, 0.25, 0.2392], ["Ni", "2e", 0.7934, 0.25, 0.0012], ["Sb", "2e", 0.2788, 0.25, 0.8708], ["Sb", "2e", 0.7507, 0.25, 0.4995]], "relaxed_in": "r²SCAN", "starting_structure": "a calculated one from the Materials Project"}, "values": {"log_moment_slope_with_log_volume": 1.15, "hydrostatic_bulk_modulus_GPa": 65.5}, "ground_state": {"method": "r²SCAN", "program": "dft", "energy_above_hull_meV_per_atom": 25, "magnetic_order": "ferrimagnetic"}, "notes_on_the_results": {"notes": ["With 2% less and more volume (steps of 0.02 in ln V), and the shape and atoms relaxed, in the same magnetic order, the pressure changes by +1.35 and −1.27 GPa, which is a bulk modulus of 65.5 GPa. Each 1% of volume changes a by 0.28%, b by 0.24% and c by 0.48%, and the angles too.", "The integral of the spin density's size, which is 0.29 μB per atom, changes by −2.46% when squeezed and by +2.14% when stretched, so d ln m/d ln V is 1.15.", "Its elastic constants didn't settle whether the structure is mechanically stable, and these results are for it with its symmetry kept.", "The remaining notes are on the crystal's structure and ground state.", "The crystal's relaxation began in space group P4/nmm with 8 atoms in the primitive cell, and didn't keep that symmetry."]}, "run_times": {"this_property": ["r²SCAN relaxation in a fixed cell, 7 runs (16 atoms, 240 k-points, spin-polarised): from 12 min (1 step) to 30 min (6 steps) on 16 vCPUs (AMD EPYC), summing to 2.4 h."]}}